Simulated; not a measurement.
{"subject": "a clean grain boundary", "material": "Mo (bcc)", "boundary": "Σ5 (11 7 0)/(13 1 0)[001] asymmetric tilt boundary", "method": "Plane-wave PAW DFT in our DFT code, at 0 K, without vibrations or spin–orbit coupling. The cell is a periodic bicrystal of 140 atoms, with two equivalent boundaries about 17 Å apart. r²SCAN relaxed its atoms (to 0.01 eV/Å, from a shaken start in place of the program's test for saddles) and its third vector, with the other two held at r²SCAN's bulk lattice. The boundary's energy is the bicrystal's excess over the perfect crystal, on the same k-points in the plane. The work of separation is the energy to part one boundary into two faces in the same repeat, so it has no plastic work and no larger reconstruction. The faces are as the cut leaves them, and may keep part of the boundary. r²SCAN relaxed the faces on a coarser mesh, and their energy is on the bicrystal's. The values in PBEsol and RPBE are single points on r²SCAN's structures, scaled evenly to each method's own bulk volume. The bicrystal's mesh has 56 k-points, a Gaussian smearing of 0.15 eV is extrapolated to none, and the smooth cutoff's middle is 450 eV in r²SCAN, 450 eV in PBEsol and 450 eV in RPBE. The search for lower electronic states was on for these energies.", "search": "Potentials only proposed the structures. 1,261 trials, many with annealing, varied the grains' slide and the boundary's number of atoms, in one coincidence cell alone. Most ran on the learned potential NEP89, and the learned potential PET-MAD ranked the best. The first two searches, which were independent, ended on the same energy. r²SCAN relaxed 5 candidates, and this is the lowest that ended soundly, or the simplest within 0.003 J/m² plus 0.7% of it. The cut is the weakest that the potential found among 83 flat and wavy ones, with the two weakest compared in r²SCAN.", "lab_check": "This sort missed its lab check, of clean boundaries in metals. The median of three of our higher-energy boundaries stood for a polycrystal. The energies were measured hot, and ours are at 0 K. Works of separation are unchecked.", "our_tests": "These are of samples from all our crystals. Of 62 boundaries searched again, about three times as long and from other seeds, 4 fell by 3 to 5% in energy and no other by over 1%. In 30, grains 1.7 times as thick changed the energy by 1.3% on average (at most 6.5%), and the excess volume by 0.03 Å (10% of its mean). Relaxing 13 again, with no symmetry and the program's own tolerances and test for saddles, left 12 within 0.5%, while one grain of the other transformed. On six, VASP's r²SCAN was within 3% of our DFT code's in the work of separation, and in the energy within 4%, or 0.003 J/m² for a twin of 0.02.", "geometry": {"disorientation_deg": 36.9, "lower_grain's_directions": {"x": "[001]", "y": "[7 -11 0]"}, "r²SCAN_lattice_constants_A": [3.151, 3.151, 3.151], "in_series": ["the misorientation of the (310) twin, on other planes through [001], at 14.0° (the plane's inclination to (310))"]}, "boundary_energy_J_m2": {"r²SCAN": 2.088, "PBEsol": 2.045, "RPBE": 1.87}, "work_of_separation_J_m2": {"r²SCAN": 4.71, "PBEsol": 4.97, "RPBE": 4.05}, "agreement": "The methods agree on the sign of the boundary's energy, and span 10% of r²SCAN's value. The methods agree on the sign of the work of separation, and span 20% of r²SCAN's value.", "r²SCAN_plain_faces": {"about": "r²SCAN relaxed the perfect crystal's slab, 14 Å thick or more and in its smallest repeat, at the flat cut on this plane that the potential found weakest. Where the grains' planes differ, it's the mean of their two slabs. The work to those faces is the work of that cleaving less the boundary's energy.", "work_of_cleaving_the_perfect_crystal_J_m2": 6.8, "work_of_separation_to_those_faces_J_m2": 4.71}, "r²SCAN_form": {"about": "A bond joins atoms within 3.8 Å. An atom is disturbed if its nearest shells, of twelve or more atoms, lie, as a root mean square, over a tenth of the shortest bond from their places in either grain. A hole's radius is the distance from its middle to the nearest nucleus. Counts are for one boundary.", "excess_volume_A3_per_A2": 0.25, "repeat_in_coincidence_cells": 1, "repeat's_area_A2": 64.7, "the_boundary's_plane_is": "no mirror or glide plane", "disturbed_atoms_per_nm2": 32.4, "net_bonds_missing_per_nm2": 12.4, "bonds_cut_in_separation_per_nm2": 51.0, "shortest_distances_A": {"bicrystal": {"Mo–Mo": 2.46}, "bulk": {"Mo–Mo": 2.73}}, "roomiest_hole's_radius_A": {"bicrystal": 2.17, "bulk": 1.76}}, "r²SCAN_sites": {"about": "The 12 most disturbed of the boundary's unlike sites, and then the bulk's.", "columns": ["element", "height_over_the_boundary_A", "in_each_repeat", "bonds", "shortest_bond_A", "mean_bond_A", "voronoi_volume_A3", "bader_charge_e"], "rows": [["Mo", 0.49, 1, 14, 2.61, 3.0, 17.3, 0.04], ["Mo", -0.7, 1, 14, 2.6, 3.0, 17.3, 0.03], ["Mo", 1.73, 1, 13, 2.54, 3.0, 18.1, 0.02], ["Mo", 0.16, 1, 13, 2.46, 2.9, 15.4, -0.07], ["Mo", -0.2, 1, 13, 2.59, 2.95, 16.9, 0.03], ["Mo", -2.05, 1, 15, 2.65, 3.02, 16.5, 0.06], ["Mo", 0.95, 1, 13, 2.55, 2.93, 16.5, 0.02], ["Mo", -0.15, 1, 13, 2.53, 2.93, 16.4, 0.01], ["Mo", -1.37, 1, 13, 2.55, 2.92, 16.4, 0.01], ["Mo", -1.71, 1, 13, 2.46, 2.88, 15.3, -0.08], ["Mo", 2.12, 1, 13, 2.53, 2.92, 16.3, 0.0], ["Mo", -2.56, 1, 13, 2.59, 2.92, 16.3, -0.03], ["Mo", "bulk", null, 14, 2.73, 2.91, 15.6, 0.0]]}, "r²SCAN_other_forms": [{"repeat_in_coincidence_cells": 1, "boundary_energy_J_m2": 2.137, "excess_volume_A3_per_A2": 0.27}], "r²SCAN_structure": {"about": "The relaxed bicrystal, in Cartesian Å. One boundary lies at z = 17.16, and the other at about -1.", "cell": [[3.151, 0.0, 0.0], [1.575, 20.541, 0.0], [-0.108, 8.427, 34.325]], "atoms": ["Mo 1.39 6.13 0.31", "Mo 1.63 17.67 0.39", "Mo 3.29 8.49 0.65", "Mo 3.16 19.82 0.86", "Mo 1.56 10.69 1.16", "Mo 3.14 1.49 1.33", "Mo 3.21 12.82 1.58", "Mo 1.52 3.59 1.81", "Mo 1.61 14.99 2.08", "Mo 3.08 5.76 2.38", "Mo 3.17 17.18 2.57", "Mo 1.58 7.97 2.82", "Mo 1.59 19.35 3.03", "Mo 3.15 10.16 3.30", "Mo 1.57 0.97 3.52", "Mo 1.59 12.34 3.78", "Mo 3.12 3.13 4.01", "Mo 3.18 14.50 4.24", "Mo 1.55 5.30 4.51", "Mo 1.60 16.68 4.73", "Mo 3.13 7.49 4.99", "Mo 3.16 18.86 5.22", "Mo 1.58 9.67 5.47", "Mo 1.57 21.03 5.70", "Mo 3.16 11.84 5.94", "Mo 1.56 2.65 6.19", "Mo 1.59 14.02 6.43", "Mo 3.14 4.83 6.68", "Mo 3.16 16.20 6.91", "Mo 1.56 7.00 7.16", "Mo 1.58 18.37 7.39", "Mo 3.15 9.18 7.64", "Mo 3.15 20.54 7.88", "Mo 1.58 11.36 8.12", "Mo -0.01 2.17 8.37", "Mo 3.16 13.54 8.60", "Mo 1.57 4.34 8.85", "Mo 1.59 15.72 9.08", "Mo 3.14 6.52 9.33", "Mo 3.16 17.89 9.57", "Mo 1.56 8.70 9.82", "Mo 1.58 20.06 10.06", "Mo 3.15 10.87 10.29", "Mo 3.15 22.22 10.54", "Mo 1.59 13.05 10.77", "Mo 3.13 3.86 11.03", "Mo 3.18 15.24 11.25", "Mo 1.55 6.04 11.52", "Mo 1.60 17.41 11.75", "Mo 3.13 8.20 11.98", "Mo 3.16 19.57 12.24", "Mo 1.57 10.38 12.46", "Mo 1.57 21.73 12.73", "Mo 3.15 12.57 12.94", "Mo 1.55 3.36 13.19", "Mo 1.65 14.78 13.38", "Mo 3.12 5.55 13.68", "Mo 3.20 16.95 13.95", "Mo 1.52 7.72 14.18", "Mo 1.59 19.05 14.43", "Mo 3.17 9.85 14.60", "Mo 3.14 21.26 14.90", "Mo 1.43 12.05 15.11", "Mo 1.52 23.41 15.37", "Mo 3.34 14.41 15.45", "Mo 1.61 5.03 15.79", "Mo 1.74 16.40 16.32", "Mo 2.75 7.27 16.46", "Mo 3.15 18.58 16.60", "Mo 2.22 10.32 16.96", "Mo 1.63 20.73 17.01", "Mo 2.13 13.36 17.32", "Mo 2.74 23.00 17.65", "Mo 0.70 5.57 18.11", "Mo 0.77 8.66 18.35", "Mo 0.64 11.75 18.65", "Mo 3.75 15.02 18.67", "Mo 4.11 18.08 18.89", "Mo 3.83 21.29 19.29", "Mo 3.95 24.40 19.50", "Mo 2.33 6.99 19.77", "Mo 2.28 10.11 20.07", "Mo 2.25 13.28 20.28", "Mo 2.31 16.41 20.36", "Mo 2.32 19.54 20.60", "Mo 2.34 22.71 20.91", "Mo 0.75 5.30 21.21", "Mo 0.73 8.44 21.48", "Mo 0.71 11.59 21.73", "Mo 0.70 14.74 21.87", "Mo 3.90 17.87 22.06", "Mo 3.90 21.00 22.35", "Mo 3.90 24.15 22.63", "Mo 2.32 6.75 22.91", "Mo 2.29 9.89 23.19", "Mo 2.29 13.04 23.39", "Mo 2.31 16.18 23.54", "Mo 2.32 19.32 23.75", "Mo 2.32 22.45 24.03", "Mo 2.31 25.59 24.33", "Mo 0.73 8.20 24.61", "Mo 0.72 11.35 24.87", "Mo 0.73 14.48 25.04", "Mo 3.90 17.62 25.22", "Mo 3.89 20.77 25.47", "Mo 3.89 23.91 25.76", "Mo 2.30 6.52 26.05", "Mo 2.30 9.65 26.33", "Mo 2.31 12.79 26.55", "Mo 2.33 15.93 26.69", "Mo 2.33 19.08 26.90", "Mo 2.30 22.22 27.18", "Mo 2.29 25.36 27.46", "Mo 0.72 7.97 27.74", "Mo 0.72 11.10 28.02", "Mo 0.77 14.23 28.21", "Mo 0.76 17.38 28.35", "Mo 3.89 20.53 28.60", "Mo 3.87 23.67 28.88", "Mo 3.86 26.80 29.17", "Mo 2.30 9.43 29.49", "Mo 2.31 12.56 29.73", "Mo 2.37 15.68 29.80", "Mo 2.34 18.86 30.01", "Mo 2.29 21.97 30.32", "Mo 2.25 25.11 30.59", "Mo 0.79 7.68 30.80", "Mo 0.51 10.89 31.19", "Mo 0.87 13.95 31.41", "Mo 0.82 17.22 31.44", "Mo 3.85 20.31 31.73", "Mo 3.92 23.40 31.97", "Mo 3.45 26.51 32.43", "Mo 2.49 15.61 32.77", "Mo 2.99 8.24 33.07", "Mo 2.40 18.65 33.13", "Mo 1.47 10.39 33.49", "Mo 1.87 21.70 33.62", "Mo 2.88 12.56 33.76", "Mo 3.01 23.94 34.29"]}, "run_times": ["search for the boundary's low forms, on the learned potential NEP89 (in LAMMPS) and the learned potential PET-MAD, 2 runs: 475 to 495 s each on 16 vCPUs (AMD EPYC).", "r²SCAN relaxation of the bulk, in our DFT code (1 atoms): 12 s on 16 vCPUs (AMD EPYC).", "r²SCAN relaxation of one form of the boundary, with single points of it and of the perfect crystal, in our DFT code, 5 runs (138 to 140 atoms): 326 to 582 s each on 32 vCPUs (AMD EPYC, Intel Xeon).", "r²SCAN single points of the bicrystal and the perfect crystal, in our DFT code, 2 runs (71 atoms): 193 to 198 s each on one H100.", "search for the weakest cut, on the learned potential PET-MAD (140 atoms): 71 s on 16 vCPUs (Intel Xeon).", "r²SCAN relaxation and single point of the cleaved cell, in our DFT code, 2 runs (140 atoms): 3,396 to 5,117 s each on 32 vCPUs (AMD EPYC, Intel Xeon).", "PBEsol relaxation of the bulk, in our DFT code (1 atoms): 13 s on 16 vCPUs (AMD EPYC).", "PBEsol single points of the bicrystal and the perfect crystal, in our DFT code (71 atoms): 107 s on one H100.", "PBEsol single point of the cleaved cell, in our DFT code, in which at least one calculation stopped for want of memory: 7,200 s on 32 vCPUs (Intel Xeon).", "PBEsol single point of the cleaved cell, in our DFT code (140 atoms): 77 s on one H100.", "RPBE relaxation of the bulk, in our DFT code (1 atoms): 13 s on 16 vCPUs (AMD EPYC).", "RPBE single points of the bicrystal and the perfect crystal, in our DFT code (71 atoms): 104 s on one H100.", "RPBE single point of the cleaved cell, in our DFT code (140 atoms): 5,920 s on 32 vCPUs (Intel Xeon).", "search for the perfect crystal's weakest flat cut, on the learned potential PET-MAD (58 atoms): 38 s on 8 vCPUs (AMD EPYC).", "r²SCAN relaxation and single point of the cleaved cell, in our DFT code, 2 runs (58 atoms): 1,274 to 1,386 s each on 16 vCPUs (AMD EPYC, Intel Xeon)."]}